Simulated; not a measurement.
{"material": "Al₀.₁₂₅Ga₀.₈₇₅N/Al₀.₈₇₅Ga₀.₁₂₅N on AlN(0001)", "family": "junctions of wurtzite nitrides and oxides", "design": {"substrate": "AlN", "face": "0001", "first": "Al0.125Ga0.875N", "second": "Al0.875Ga0.125N"}, "junction": "Al₀.₁₂₅Ga₀.₈₇₅N/Al₀.₈₇₅Ga₀.₁₂₅N on AlN(0001)", "substrate": "AlN", "face": "0001", "method": "VASP. Each layer is strained to the substrate's lattice and relaxed in r²SCAN+rVV10. Its band edges are HSE06's, plus the shift that spin–orbit coupling gives the valence edge in r²SCAN. A superlattice of the two, relaxed in r²SCAN, lines them up. An alloy's conduction edge is the centre of its lowest unfolded valley.", "check_against_measurements": {"summary": "Against ten measured wurtzite junctions, all with GaN or ZnO as one side, changes in the barrier for holes were worse than predicting none. That comes from ScAlN on GaN, which missed a second-hand value (Jin et al., 2020, as quoted by Lonergan et al., 2026) by 0.79 eV. Our DFT code gives the same barrier within 0.01, and the cause is unchecked. Scandium was left out of these rules after that was seen. The other nine missed by 0.07 on average, where their measured barriers average only 0.11 and none is over 0.25, so they miss the bar too. Of four barriers for electrons, two came out at about half the measured value, and one at over twice it. Larger barriers are unchecked, and the gaps weren't scored.", "properties": {"barrier for electrons": {"bar": "missed, with only four measured junctions against the six needed, which were 0.18 eV off on barriers that average 0.33", "least_change_taken_as_resolved": "0.35 eV"}, "barrier for holes": {"bar": "missed, with an error in a change of 0.25 eV, or 0.09 without one junction with scandium, where predicting no change has 0.17 and the bar is half of that", "least_change_taken_as_resolved": "0.35 eV"}}, "failed": {"barrier for holes, counting one junction with scandium, which was then left out of the family": "an error in a change of 0.25 eV, against a bar of 0.09 and 0.17 for predicting no change"}}, "limits": "The atoms are at rest and the interfaces abrupt. Each layer is taken as coherent and uniform, whether or not it could be grown so. This method's gaps are mostly too small, by up to about 0.3 eV in cubic III–V compounds, 0.5 in cubic II–VI ones and 0.9 in ZnO, so it can close a narrow gap that is really open. On this polar face the layers' polarisation gives them fields. The barriers are the steps at the interfaces, without those. An alloy's small cell can split its top valence bands without any strain, which lifts its valence edge. The small cell also mixes the valleys, so the conduction edge can lie 0.3 eV above the cell's lowest level, and is then uncertain by about 0.1. The line-up is the mean over two cuts of the alloy's cell, of which the first is shown.", "definition": "A barrier is the step in energy that a carrier meets in passing from the first layer into the second, as the mean of the superlattice's two interfaces. For electrons it is the second layer's conduction edge less the first's, and for holes the first layer's valence edge less the second's.", "barriers_eV": {"HSE06": {"electrons": 1.015, "holes": 0.729}, "HSE06 with spin–orbit coupling": {"electrons": 1.015, "holes": 0.727}}, "alignment_as_calculated": "of type I, with both carriers in the first layer", "fields_along_0001_in_the_superlattices_layers_MV_per_cm": [-4.1, 4.2], "first_layer": {"material": "Al0.125Ga0.875N", "cell": "one special quasirandom structure of 32 atoms", "unstrained_a_by_Vegards_law_A": 3.172, "mean_strain_in_plane_percent": -2.21, "strain_along_growth_axis_percent": 1.15, "mean_tensile_stress_in_plane_GPa": -10.7, "mean_bond_lengths_A": {"Al–N": 1.874, "Ga–N": 1.925}, "band_gap_eV": {"HSE06": 3.584, "HSE06 with spin–orbit coupling": 3.584}, "HSE06_valleys_above_conduction_edge_eV": {"Γ": [0.0], "U": [1.81, 1.82, 1.81], "K": [2.38], "M": [3.08, 3.09, 3.08]}, "r2SCAN_splitting_of_top_two_valence_bands_by_strain_and_the_cells_low_symmetry_eV": 0.007, "structure_before_relaxing": {"cell_A": [[6.204, 0.0, 0.0], [-3.102, 5.373, 0.0], [0.0, 0.0, 10.449]], "symbols": ["Al", "N", "Ga", "N", "Ga", "N", "Ga", "N", "Ga", "N", "Al", "N", "Ga", "N", "Ga", "N", "Ga", "N", "Ga", "N", "Ga", "N", "Ga", "N", "Ga", "N", "Ga", "N", "Ga", "N", "Ga", "N"], "positions_A": [[-0.0, 1.791, 1.306], [-0.0, 1.791, 3.265], [1.551, 0.895, 3.918], [1.551, 0.895, 0.653], [-0.0, 1.791, 6.531], [-0.0, 1.791, 8.49], [1.551, 0.895, 9.143], [1.551, 0.895, 5.878], [-1.551, 4.477, 1.306], [-1.551, 4.477, 3.265], [-0.0, 3.582, 3.918], [-0.0, 3.582, 0.653], [-1.551, 4.477, 6.531], [-1.551, 4.477, 8.49], [-0.0, 3.582, 9.143], [-0.0, 3.582, 5.878], [3.102, 1.791, 1.306], [3.102, 1.791, 3.265], [4.653, 0.895, 3.918], [4.653, 0.895, 0.653], [3.102, 1.791, 6.531], [3.102, 1.791, 8.49], [4.653, 0.895, 9.143], [4.653, 0.895, 5.878], [1.551, 4.477, 1.306], [1.551, 4.477, 3.265], [3.102, 3.582, 3.918], [3.102, 3.582, 0.653], [1.551, 4.477, 6.531], [1.551, 4.477, 8.49], [3.102, 3.582, 9.143], [3.102, 3.582, 5.878]]}, "structure_after_relaxing": {"cell_A": [[6.204, 0.0, 0.0], [-3.102, 5.373, 0.0], [0.0, 0.0, 10.429]], "symbols": ["Al", "N", "Ga", "N", "Ga", "N", "Ga", "N", "Ga", "N", "Al", "N", "Ga", "N", "Ga", "N", "Ga", "N", "Ga", "N", "Ga", "N", "Ga", "N", "Ga", "N", "Ga", "N", "Ga", "N", "Ga", "N"], "positions_A": [[-0.0, 1.793, 1.318], [-0.0, 1.831, 3.21], [1.543, 0.899, 3.911], [1.514, 0.913, 0.668], [0.0, 1.799, 6.52], [-0.0, 1.794, 8.457], [1.546, 0.895, 9.147], [1.549, 0.897, 5.851], [-1.548, 4.477, 1.325], [-1.518, 4.459, 3.269], [-0.0, 3.574, 3.9], [0.0, 3.542, 0.662], [-1.541, 4.474, 6.517], [-1.545, 4.478, 8.462], [-0.0, 3.579, 9.149], [0.0, 3.578, 5.79], [3.102, 1.79, 1.312], [3.102, 1.792, 3.247], [4.66, 0.899, 3.911], [4.69, 0.913, 0.668], [3.102, 1.788, 6.53], [3.102, 1.787, 8.473], [4.658, 0.895, 9.147], [4.655, 0.897, 5.851], [1.548, 4.477, 1.325], [1.518, 4.459, 3.269], [3.102, 3.584, 3.923], [3.102, 3.585, 0.644], [1.541, 4.474, 6.517], [1.545, 4.478, 8.462], [3.102, 3.584, 9.133], [3.102, 3.581, 5.861]]}}, "second_layer": {"material": "Al0.875Ga0.125N", "cell": "one special quasirandom structure of 32 atoms", "unstrained_a_by_Vegards_law_A": 3.112, "mean_strain_in_plane_percent": -0.32, "strain_along_growth_axis_percent": 0.25, "mean_tensile_stress_in_plane_GPa": -1.5, "mean_bond_lengths_A": {"Al–N": 1.886, "Ga–N": 1.937}, "band_gap_eV": {"HSE06": 5.328, "HSE06 with spin–orbit coupling": 5.327}, "HSE06_valleys_above_conduction_edge_eV": {"Γ": [0.0], "U": [0.86, 0.86, 0.86], "K": [1.01], "M": [1.7, 1.74, 1.7]}, "r2SCAN_splitting_of_top_two_valence_bands_by_strain_and_the_cells_low_symmetry_eV": 0.08, "structure_before_relaxing": {"cell_A": [[6.204, 0.0, 0.0], [-3.102, 5.373, 0.0], [0.0, 0.0, 10.011]], "symbols": ["Al", "N", "Al", "N", "Al", "N", "Al", "N", "Al", "N", "Al", "N", "Al", "N", "Al", "N", "Al", "N", "Al", "N", "Al", "N", "Ga", "N", "Al", "N", "Al", "N", "Ga", "N", "Al", "N"], "positions_A": [[-0.0, 1.791, 1.251], [-0.0, 1.791, 3.129], [1.551, 0.895, 3.754], [1.551, 0.895, 0.626], [-0.0, 1.791, 6.257], [-0.0, 1.791, 8.134], [1.551, 0.895, 8.76], [1.551, 0.895, 5.631], [-1.551, 4.477, 1.251], [-1.551, 4.477, 3.129], [-0.0, 3.582, 3.754], [-0.0, 3.582, 0.626], [-1.551, 4.477, 6.257], [-1.551, 4.477, 8.134], [-0.0, 3.582, 8.76], [-0.0, 3.582, 5.631], [3.102, 1.791, 1.251], [3.102, 1.791, 3.129], [4.653, 0.895, 3.754], [4.653, 0.895, 0.626], [3.102, 1.791, 6.257], [3.102, 1.791, 8.134], [4.653, 0.895, 8.76], [4.653, 0.895, 5.631], [1.551, 4.477, 1.251], [1.551, 4.477, 3.129], [3.102, 3.582, 3.754], [3.102, 3.582, 0.626], [1.551, 4.477, 6.257], [1.551, 4.477, 8.134], [3.102, 3.582, 8.76], [3.102, 3.582, 5.631]]}, "structure_after_relaxing": {"cell_A": [[6.204, 0.0, 0.0], [-3.102, 5.373, 0.0], [0.0, 0.0, 10.017]], "symbols": ["Al", "N", "Al", "N", "Al", "N", "Al", "N", "Al", "N", "Al", "N", "Al", "N", "Al", "N", "Al", "N", "Al", "N", "Al", "N", "Ga", "N", "Al", "N", "Al", "N", "Ga", "N", "Al", "N"], "positions_A": [[0.008, 1.793, 1.251], [0.006, 1.791, 3.143], [1.551, 0.893, 3.743], [1.551, 0.896, 0.635], [0.003, 1.792, 6.236], [0.034, 1.812, 8.132], [1.551, 0.895, 8.751], [1.551, 0.892, 5.644], [-1.551, 4.479, 1.239], [-1.551, 4.481, 3.133], [-0.004, 3.581, 3.732], [-0.002, 3.58, 0.645], [-1.551, 4.478, 6.247], [-1.551, 4.477, 8.154], [-0.007, 3.579, 8.763], [-0.037, 3.564, 5.622], [3.094, 1.793, 1.251], [3.096, 1.791, 3.143], [4.653, 0.898, 3.729], [4.653, 0.898, 0.707], [3.099, 1.792, 6.236], [3.068, 1.812, 8.132], [4.653, 0.904, 8.773], [4.653, 0.935, 5.626], [1.551, 4.47, 1.249], [1.551, 4.474, 3.148], [3.106, 3.581, 3.732], [3.104, 3.58, 0.645], [1.551, 4.475, 6.242], [1.551, 4.44, 8.191], [3.109, 3.579, 8.763], [3.139, 3.564, 5.622]]}}, "superlattice_before_relaxing": {"cell_A": [[6.204, 0.0, 0.0], [-3.102, 5.373, 0.0], [0.0, 0.0, 30.669]], "symbols": ["Al", "N", "Ga", "N", "Ga", "N", "Ga", "N", "Ga", "N", "Al", "N", "Ga", "N", "Ga", "N", "Ga", "N", "Ga", "N", "Ga", "N", "Ga", "N", "Ga", "N", "Ga", "N", "Ga", "N", "Ga", "N", "Al", "N", "Ga", "N", "Ga", "N", "Al", "N", "Ga", "N", "Ga", "N", "Ga", "N", "Ga", "N", "Al", "N", "Al", "N", "Al", "N", "Al", "N", "Al", "N", "Al", "N", "Al", "N", "Al", "N", "Al", "N", "Al", "N", "Al", "N", "Ga", "N", "Al", "N", "Al", "N", "Ga", "N", "Al", "N", "Al", "N", "Al", "N", "Al", "N", "Al", "N", "Al", "N", "Al", "N", "Al", "N", "Al", "N"], "positions_A": [[-0.0, 1.793, 1.318], [0.0, 1.831, 3.21], [1.543, 0.899, 3.911], [1.514, 0.913, 0.668], [0.0, 1.799, 6.52], [-0.0, 1.794, 8.457], [1.546, 0.895, 9.147], [1.549, 0.897, 5.851], [-1.548, 4.477, 1.325], [-1.518, 4.459, 3.269], [-0.0, 3.574, 3.9], [0.0, 3.542, 0.662], [-1.541, 4.474, 6.517], [-1.545, 4.478, 8.462], [-0.0, 3.579, 9.149], [0.0, 3.578, 5.79], [3.102, 1.79, 1.312], [3.102, 1.792, 3.247], [4.66, 0.899, 3.911], [4.69, 0.913, 0.668], [3.102, 1.788, 6.53], [3.102, 1.787, 8.473], [4.658, 0.895, 9.147], [4.655, 0.897, 5.851], [1.548, 4.477, 1.325], [1.518, 4.459, 3.269], [3.102, 3.584, 3.923], [3.102, 3.585, 0.644], [1.541, 4.474, 6.517], [1.545, 4.478, 8.462], [3.102, 3.584, 9.133], [3.102, 3.581, 5.861], [-0.0, 1.793, 11.746], [0.0, 1.831, 13.639], [1.543, 0.899, 14.339], [1.514, 0.913, 11.096], [-1.548, 4.477, 11.753], [-1.518, 4.459, 13.698], [-0.0, 3.574, 14.329], [0.0, 3.542, 11.091], [3.102, 1.79, 11.741], [3.102, 1.792, 13.676], [4.66, 0.899, 14.339], [4.69, 0.913, 11.096], [1.548, 4.477, 11.753], [1.518, 4.459, 13.698], [3.102, 3.584, 14.351], [3.102, 3.585, 11.072], [0.008, 1.793, 16.894], [0.006, 1.791, 18.786], [1.551, 0.893, 19.386], [1.551, 0.896, 16.277], [0.003, 1.792, 21.879], [0.034, 1.812, 23.774], [1.551, 0.895, 24.394], [1.551, 0.892, 21.286], [-1.551, 4.479, 16.882], [-1.551, 4.481, 18.776], [-0.004, 3.581, 19.375], [-0.002, 3.58, 16.288], [-1.551, 4.478, 21.89], [-1.551, 4.477, 23.797], [-0.007, 3.579, 24.406], [-0.037, 3.564, 21.265], [3.094, 1.793, 16.894], [3.096, 1.791, 18.786], [4.653, 0.898, 19.372], [4.653, 0.898, 16.349], [3.099, 1.792, 21.879], [3.068, 1.812, 23.774], [4.653, 0.904, 24.415], [4.653, 0.935, 21.268], [1.551, 4.47, 16.891], [1.551, 4.474, 18.79], [3.106, 3.581, 19.375], [3.104, 3.58, 16.288], [1.551, 4.475, 21.885], [1.551, 4.44, 23.834], [3.109, 3.579, 24.406], [3.139, 3.564, 21.265], [0.008, 1.793, 26.912], [0.006, 1.791, 28.804], [1.551, 0.893, 29.403], [1.551, 0.896, 26.295], [-1.551, 4.479, 26.899], [-1.551, 4.481, 28.793], [-0.004, 3.581, 29.393], [-0.002, 3.58, 26.305], [3.094, 1.793, 26.912], [3.096, 1.791, 28.804], [4.653, 0.898, 29.389], [4.653, 0.898, 26.367], [1.551, 4.47, 26.909], [1.551, 4.474, 28.808], [3.106, 3.581, 29.393], [3.104, 3.58, 26.305]]}, "superlattice_after_relaxing": {"cell_A": [[6.204, 0.0, 0.0], [-3.102, 5.373, 0.0], [0.0, 0.0, 30.669]], "symbols": ["Al", "N", "Ga", "N", "Ga", "N", "Ga", "N", "Ga", "N", "Al", "N", "Ga", "N", "Ga", "N", "Ga", "N", "Ga", "N", "Ga", "N", "Ga", "N", "Ga", "N", "Ga", "N", "Ga", "N", "Ga", "N", "Al", "N", "Ga", "N", "Ga", "N", "Al", "N", "Ga", "N", "Ga", "N", "Ga", "N", "Ga", "N", "Al", "N", "Al", "N", "Al", "N", "Al", "N", "Al", "N", "Al", "N", "Al", "N", "Al", "N", "Al", "N", "Al", "N", "Al", "N", "Ga", "N", "Al", "N", "Al", "N", "Ga", "N", "Al", "N", "Al", "N", "Al", "N", "Al", "N", "Al", "N", "Al", "N", "Al", "N", "Al", "N", "Al", "N"], "positions_A": [[-0.0, 1.794, 1.292], [-0.0, 1.832, 3.196], [1.543, 0.901, 3.89], [1.515, 0.912, 0.645], [0.0, 1.798, 6.506], [0.0, 1.794, 8.457], [1.546, 0.895, 9.142], [1.549, 0.897, 5.842], [-1.547, 4.476, 1.308], [-1.518, 4.458, 3.262], [0.0, 3.574, 3.883], [-0.0, 3.543, 0.635], [-1.541, 4.474, 6.502], [-1.545, 4.478, 8.46], [0.0, 3.579, 9.144], [0.0, 3.578, 5.782], [3.103, 1.79, 1.291], [3.102, 1.792, 3.235], [4.661, 0.9, 3.89], [4.69, 0.913, 0.639], [3.102, 1.787, 6.517], [3.102, 1.787, 8.473], [4.658, 0.895, 9.141], [4.655, 0.897, 5.842], [1.548, 4.477, 1.305], [1.518, 4.459, 3.26], [3.102, 3.583, 3.905], [3.103, 3.586, 0.622], [1.541, 4.474, 6.502], [1.545, 4.478, 8.46], [3.102, 3.585, 9.124], [3.102, 3.581, 5.855], [-0.0, 1.794, 11.746], [-0.001, 1.833, 13.649], [1.543, 0.9, 14.343], [1.514, 0.913, 11.103], [-1.548, 4.476, 11.755], [-1.517, 4.458, 13.711], [0.0, 3.574, 14.34], [0.0, 3.543, 11.098], [3.102, 1.791, 11.738], [3.103, 1.792, 13.684], [4.661, 0.9, 14.345], [4.69, 0.913, 11.103], [1.548, 4.476, 11.754], [1.517, 4.459, 13.712], [3.102, 3.583, 14.359], [3.102, 3.587, 11.077], [0.001, 1.796, 16.889], [0.002, 1.792, 18.778], [1.551, 0.893, 19.387], [1.549, 0.897, 16.301], [0.003, 1.792, 21.889], [0.034, 1.811, 23.779], [1.551, 0.895, 24.408], [1.55, 0.892, 21.283], [-1.544, 4.475, 16.881], [-1.547, 4.478, 18.77], [-0.004, 3.581, 19.383], [0.001, 3.578, 16.247], [-1.552, 4.478, 21.897], [-1.552, 4.477, 23.8], [-0.007, 3.579, 24.419], [-0.037, 3.563, 21.266], [3.101, 1.789, 16.895], [3.1, 1.788, 18.781], [4.653, 0.898, 19.382], [4.655, 0.897, 16.306], [3.098, 1.792, 21.887], [3.067, 1.812, 23.778], [4.652, 0.904, 24.429], [4.653, 0.934, 21.271], [1.544, 4.474, 16.887], [1.547, 4.476, 18.783], [3.106, 3.581, 19.374], [3.101, 3.581, 16.314], [1.552, 4.474, 21.897], [1.551, 4.438, 23.84], [3.109, 3.578, 24.422], [3.139, 3.563, 21.26], [0.007, 1.793, 26.928], [0.004, 1.792, 28.812], [1.547, 0.895, 29.425], [1.552, 0.896, 26.305], [-1.55, 4.479, 26.92], [-1.549, 4.479, 28.812], [-0.0, 3.579, 29.418], [-0.003, 3.58, 26.312], [3.095, 1.792, 26.935], [3.098, 1.789, 28.824], [4.657, 0.895, 29.415], [4.652, 0.898, 26.374], [1.55, 4.47, 26.926], [1.549, 4.475, 28.816], [3.102, 3.584, 29.411], [3.105, 3.579, 26.317]]}, "run_times": ["r²SCAN+rVV10 relaxation of a strained layer in VASP, 2 runs (32 atoms): 736 to 1,243 s each on 16 vCPUs (AMD EPYC).", "r²SCAN and HSE06 levels of a strained layer in VASP, 2 runs (32 atoms): 827 to 3,158 s each on 16 vCPUs (AMD EPYC, Intel Xeon).", "r²SCAN levels of a strained layer, without and with spin–orbit coupling, in VASP, 2 runs (32 atoms): 411 to 1,049 s each on 16 vCPUs (AMD EPYC, Intel Xeon).", "r²SCAN relaxation of the superlattice in VASP, 2 runs (96 atoms): 1,758 to 2,119 s each on 60 vCPUs (Intel Xeon)."]}